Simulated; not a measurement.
{"formula": "Pd5SnSe", "space_group": "P4/mmm", "property": "Mössbauer parameters", "of": {"nucleus": "119Sn"}, "method": {"name": "r²SCAN", "program": "dft", "known_error": "In our tests its isomer shifts missed 27 measured ones by 0.12 mm/s on average, and its splittings were typically a quarter off, and too large for tin(II)."}, "notes": ["The parameters are for atoms at rest. Velocities are for the γ ray of 23.87 keV. The splitting has the sign of eQVzz, for the excited level's tabulated quadrupole moment Q of −132 mb (Stone, IAEA, INDC(NDS)-0833, 2021).", "The isomer shift is against CaSnO₃ or SnO₂, from the density at the nucleus by a straight line that is fitted to the measured shifts of 27 sites. How well it ranks similar crystals hasn't been tested.", "Spin–orbit coupling is left out, which can move the gradients at and beside Sn. In our tests it moved some heavy elements' by next to nothing, and Bi's in Bi₂Se₃ by over half."], "values": {"sites": {"Sn": {"isomer_shift_mm_per_s": 1.5, "quadrupole_splitting_mm_per_s": 0.21, "Vzz_1e21_V_per_m2": -2.55, "asymmetry": 0, "Vzz_axis": "along c"}}}, "structure": {"cell": {"a": 4.091, "c": 6.983}, "sites": [["Pd", "1a", 0, 0, 0], ["Pd", "4i", 0, 0.5, 0.275], ["Sn", "1c", 0.5, 0.5, 0], ["Se", "1b", 0, 0, 0.5]], "relaxed_in": "r²SCAN", "starting_structure": "a calculated one from the Alexandria database"}, "ground_state": {"method": "r²SCAN", "program": "dft", "energy_above_hull_meV_per_atom": 43, "magnetic_order": "none"}, "notes_on_the_results": {"notes": ["By Löwdin's projections, Sn's valence shell holds 1.37 s and 2.61 p electrons, of which the p orbital along the axis of Vzz holds 0.90 electrons, and the two across it 0.85 each on average. These counts move charge from anions to cations, so they compare only between sites with like neighbours, and to about 0.03 electron. In our tests an imbalance of under 0.2 electron followed the gradient poorly. In a few test crystals an s electron was worth about +3.6 mm/s of shift, and a p electron −0.4."]}, "run_times": {"this_property": ["r²SCAN single point with electric field gradients (7 atoms, 3,136 k-points): 15 s on 16 vCPUs (AMD EPYC).", "r²SCAN single point with electric field gradients (7 atoms, 1,536 k-points): 22 s on 4 vCPUs (AMD EPYC).", "r²SCAN single point (7 atoms, 720 k-points): 18 s on 4 vCPUs (AMD EPYC).", "Together these used 6.7 vCPU-minutes."]}}